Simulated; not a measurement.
{"formula": "CrPd9Sb2", "space_group": "P4/mmm", "property": "orbital make-up of the electronic states", "method": {"name": "r²SCAN, with Löwdin's projections of the states", "program": "our DFT code", "known_error": "In our tests on 61 crystals, our DFT code and VASP agreed within 0.05 eV on a centre and 1 point on a share nine times in ten, but another choice of orbitals often changes a share by 10 to 60% of itself, and typically moves a centre by 0.1 eV, or by 0.3 for an early metal's d and 0.7 for a metal's p."}, "notes": ["Our DFT code projects the states on free atoms' orbitals, made orthogonal by Löwdin's method, and our own script averages over energy, so counts and shares are approximate.", "A shell's centre is the mean energy of the middle 80% of its filled states, over all its element's atoms, and its marks are the means around their 10% and 90% points. Its count includes its share of the bonds, so a formally empty shell has one too.", "Energies are from the Fermi level, and states are counted down to −12 eV, or −17 for Cr 3d, Sb 5s and Sb 5p. A shell may have gaps between its marks, so its centre is a mean and needn't be a level. Weight in a distant band can pull a mark far out, and the centre too.", "Densities of states are of both spins, and are converged to about 5%, except beside narrow peaks and in dips. Those at the Fermi level are averaged over about 0.1 eV, so beside a steep edge they take in its tail.", "The rest of the states lies in shells that aren't named, such as most elements' outer s, or in no orbital, as between the atoms. Most metals' empty p shells aren't projected on, so their neighbours' counts and shares take in part of that weight.", "These states are calculated without spin–orbit coupling, which would split Sb 5p.", "The remaining notes are on the crystal's structure and ground state.", "r²SCAN puts the magnetic metals Cr, Fe and Co too low in energy beside many of their compounds, so one that has been made can seem unstable, most of all where that element is among its competing phases.", "r²SCAN can give a metal moments that are too large, or that the real one lacks, and can choose the wrong order."], "values": {"filled_shells": {"Cr 3d": {"electrons_per_atom": 4.8, "centre_eV": -1.53, "lower_mark_eV": -4.0, "upper_mark_eV": -0.2}, "Pd 4d": {"electrons_per_atom": 9.4, "centre_eV": -2.85, "lower_mark_eV": -4.8, "upper_mark_eV": -1.0}, "Sb 5s": {"electrons_per_atom": 1.6, "centre_eV": -9.93, "lower_mark_eV": -11.5, "upper_mark_eV": -1.7}, "Sb 5p": {"electrons_per_atom": 3.0, "centre_eV": -4.92, "lower_mark_eV": -6.5, "upper_mark_eV": -1.4}}, "states_at_the_fermi_level_per_eV_per_atom": 0.53, "mean_states_per_eV_per_atom_in_ranges_from_the_fermi_level": {"−1.5 to 0 eV": 1.08, "−0.3 to 0 eV": 0.93, "0 to 0.3 eV": 0.37, "0 to 1.5 eV": 0.42}, "shares_at_the_fermi_level_percent": {"Pd 4d": 46, "Cr 3d": 30, "Sb 5p": 9, "Sb 5s": 2, "the rest": 13}, "states_at_the_fermi_level_per_eV_per_atom_of_its_element": {"Cr 3d": 1.87, "Pd 4d": 0.32, "Sb 5s": 0.058, "Sb 5p": 0.29}}, "structure": {"cell": {"a": 3.982, "c": 11.934}, "sites": [["Cr", "1a", 0, 0, 0], ["Pd", "1c", 0.5, 0.5, 0], ["Pd", "2e", 0, 0.5, 0.5], ["Pd", "2h", 0.5, 0.5, 0.3339], ["Pd", "4i", 0, 0.5, 0.1621], ["Sb", "2g", 0, 0, 0.3243]], "relaxed_in": "r²SCAN", "starting_structure": "a calculated one from the Alexandria database"}, "ground_state": {"method": "r²SCAN", "program": "our DFT code", "energy_above_hull_meV_per_atom": 34, "magnetic_order": "antiferromagnetic"}, "notes_on_the_results": {"notes": ["Within 1.5 eV of the Fermi level the density of states, per eV and atom and averaged over about 0.1 eV, is highest (1.81) at the lower end of that range. Within 1.5 eV of the Fermi level it is lowest (0.34) at +0.20 eV."]}, "run_times": {"this_property": ["Our DFT code, r²SCAN single point with density of states (24 atoms, 147 k-points, 864-point k-mesh for the density of states, spin-polarised): 2.9 min on 16 vCPUs (AMD EPYC)."]}}